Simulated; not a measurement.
{"formula": "SrCa3O4", "space_group": "Pm-3m", "property": "point defect", "of": {"defect": "La on Ca's site"}, "method": {"name": "DD-RSH-CAM supercell at one k-point, with the atoms held where r²SCAN left them after a search in PBEsol, and corrected for its size", "program": "VASP 6.6.1, with our DFT code for the band gap and the permittivities, and pydefect 0.10.1 for the correction", "known_error": "Seventeen donors' levels were 0.19 eV from measured ones on average, but the six deeper than 0.1 eV were 0.4 off and the worst 1.7."}, "notes": ["VASP then ran DD-RSH-CAM on four of the defect's structures and on the perfect cell, with the atoms held. Those are the states that were stable in r²SCAN or might become so, with any other spin that lay lowest in PBEsol but that neither of the two could hold, and the hybrid hasn't tested any other charge. The valence-band top is the perfect cell's highest level, moved by r²SCAN's step from its k-point to the true top, and the gap of 6.8 eV is DD-RSH-CAM's by our DFT code. DD-RSH-CAM's share of exact exchange falls from 100% at short range to 28% at long range, which is the inverse of the crystal's electronic permittivity, and is half way between at 0.3 Å.", "In our tests on nine oxides of Zn, Cd or main-group metals, DD-RSH-CAM's gap was always wider than the measured one, by 0.7 eV on average. So this gap may be too wide, and levels may lie nearer one edge or both than is given.", "The remaining notes are on the crystal's structure and ground state.", "The gap in r²SCAN is typically 20 to 30% too narrow, by our tests."], "caution": "Some of these results are doubtful; see the notes after them.", "values": {"host_band_gap_eV": 6.76, "stable_charges": null, "transition_levels": [{"charges": "+1/0", "above_valence_band_eV": null, "below_conduction_band_eV": null}, {"charges": "0/-2", "above_valence_band_eV": null, "below_conduction_band_eV": null}]}, "structure": {"cell": {"a": 4.901}, "sites": [["Sr", "1a", 0, 0, 0], ["Ca", "3c", 0, 0.5, 0.5], ["O", "1b", 0.5, 0.5, 0.5], ["O", "3d", 0.5, 0, 0]], "relaxed_in": "r²SCAN", "starting_structure": "a calculated one from the Materials Project"}, "ground_state": {"method": "r²SCAN", "program": "our DFT code", "energy_above_hull_meV_per_atom": 45, "magnetic_order": "none"}, "notes_on_the_results": {"notes": ["Charges from +1 to −3 were calculated, in a supercell of 64 atoms whose images lie 9.8 Å apart. There, at one mean-value k-point, away from Γ, VASP relaxed 18 defect structures with PBEsol, and then, with r²SCAN, the best at each charge that the defect held. A relaxation stops, often at its first step in the second functional, once it is predicted to gain under 4 meV more in the first or 8 meV in the second, and that gain is counted. One that runs out of steps may have up to 50 meV left. The size correction (after Kumagai and Oba) uses a static permittivity of 18.2.", "The study in r²SCAN has these doubts. At a charge of 0 the electron settles on La, whose empty 4f levels r²SCAN puts too low, so that charge's energy and levels aren't settled. At a charge of −2 the electron settles on La, whose empty 4f levels r²SCAN puts too low, so that charge's energy and levels aren't settled. Whether a charge more negative than 0 is stable isn't known, since that turns on an energy that this method can't give. The hybrid ran only on its structures, so a level beside a charge of 0 and −2 isn't settled here either.", "As the Fermi level rises through the gap, the defect's charge seems to go from +1 to 0, then −2. (+1/0) isn't settled, and came out 6.27 eV above the valence-band top and 0.50 eV below the conduction-band bottom. (0/−2) isn't settled: at a charge of −1, a further hole may well be held like the one before it, but this method can't show by how much. Whatever that state's energy, the charges 0 and −2 cross 6.43 eV above the valence-band top and 0.33 eV below the conduction-band bottom. The charge of 0 may not be stable at all, since the state at a charge of −1 may lie lower.", "Counting from the valence-band top, the study from r²SCAN's energies, in HSE06's gap of 5.0 eV, has (+1/0) at 4.71 eV; (0/−2) unsettled at 5.02 eV. That puts (+1/0) 0.31 eV below HSE06's conduction-band bottom. That study's energy at a charge of 0 isn't plain r²SCAN's, whose self-interaction tends to spread a carrier. The trapped electron's energy is taken from its orbital, as calculated in the same structure without that carrier. Not all of that study's levels are settled.", "At a charge of +1, it has 6 O at 2.44 Å, where Ca had 6 O at 2.45 Å. At a charge of 0, with one unpaired electron and 57% of the atoms' spin on one La, it has 6 O at 2.46 to 2.56 Å, where Ca had 6 O at 2.45 Å. At a charge of −2, with three unpaired electrons and 44% of the atoms' spin on one La, it has 6 O at 2.58 Å, where Ca had 6 O at 2.45 Å.", "With self-interaction taken out, the study in r²SCAN traps an electron 0.31 eV from the conduction-band bottom, at a charge of 0. Methods can differ by half an eV or more on such a carrier, even on one structure.", "Where La has a partly filled d or f shell, its levels are less sure, since its structures and spins come from semilocal functionals, and a hybrid too can misplace such a shell. At a charge of −1 the extra electrons spread widely from each of the search's usual starting structures that settled in PBEsol, whose conduction band lies too low. So three distorted starting structures were relaxed again at a k-point where that band lies 1.17 eV higher. None gave a settled structure with those electrons localised in the gap. A DX centre isn't ruled out.", "Each charge's spin was chosen at a k-point that splits degenerate levels, and in PBEsol unless another came close there, so a higher one may be the true one. This La has its usual valence at a charge of +1, so at −2 the last electrons may be trapped on the host's atoms beside it. Only the nearest neighbours are listed, so longer bonds may be left out."]}, "run_times": {"this_property": ["Our DFT code, r²SCAN DFPT permittivity and Born charges with their ground state (8 atoms, 5×5×5 k-mesh, further k-points of its own for the field's response): 8 s on 4 vCPUs (AMD EPYC 9R45).", "Our DFT code, RPA@r²SCAN dielectric matrix at one q-point with its ground state (8 atoms, 4 k-points, 1,057 empty bands, 150 eV screening cutoff): 17 s on 16 vCPUs (AMD EPYC).", "Our DFT code, DD-RSH-CAM single point (8 atoms, 54 k-points): 15 s on 16 vCPUs (AMD EPYC).", "Our DFT code, r²SCAN single point (8 atoms, 5×5×5 k-mesh): 4 s on 4 vCPUs (Intel Xeon 6975P-C).", "Our DFT code, HSE06 single point (8 atoms, 54 k-points): 6 s on 16 vCPUs (Intel Xeon).", "Our DFT code, r²SCAN single point with band energies (8 atoms, 256 k-points, bands at 4 k-points): 6 s on 4 vCPUs (Intel Xeon 6975P-C).", "Our DFT code, r²SCAN DFPT Γ-point phonons, permittivity and Born charges with their ground state (8 atoms, 5×5×5 k-mesh, further k-points of its own for the field's response): 37 s on 4 vCPUs (Intel Xeon Platinum 8375C).", "pydefect, finite-size charge corrections, 28 runs: 2 to 3 s each on 4 vCPUs, summing to 74 s.", "Its runs, timed or not, include those on the perfect crystal, and the semilocal search for the defect's structures."]}}